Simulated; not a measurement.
{"formula": "Ta2Nb6V", "space_group": "P-1", "property": "Bader charges", "method": {"name": "r²SCAN, with Bader's analysis of the density", "program": "our DFT code", "known_error": "In our tests on over 100 crystals, our DFT code's and VASP's mean charges of an element differed by 0.01 e in the median, and by about 0.3 e at most, in perchlorates, where our DFT code's match a calculation with all the electrons."}, "notes": ["A Bader charge is not an oxidation state: in a salt it's usually smaller, and in an alloy it also counts how the atoms share the space.", "Our own script averages the atoms' charges, and gives any maximum of the density on a bond between two like atoms of a non-metal or metalloid to those atoms.", "Electrons between the atoms, as in an electride, count as an atom's unless the density has a maximum there.", "The values leave out spin–orbit coupling.", "The remaining notes are on the crystal's structure and ground state.", "r²SCAN can give a metal moments that are too large, or that the real one lacks, and can choose the wrong order."], "values": {"mean_charges_e": {"Ta": -0.12, "Nb": 0.01, "V": 0.2}, "mean_basin_volumes_Å3": {"Ta": 18.8, "Nb": 17.8, "V": 14.4}}, "structure": {"cell": {"a": 2.846, "b": 7.151, "c": 8.021, "alpha": 79.17, "beta": 89.97, "gamma": 82.39}, "sites": [["Ta", "2i", 0.1158, 0.6676, 0.5546], ["Nb", "2i", 0.2276, 0.3302, 0.1091], ["Nb", "2i", 0.3425, 0.9985, 0.6722], ["Nb", "2i", 0.4446, 0.6732, 0.2196], ["V", "1a", 0, 0, 0]], "relaxed_in": "r²SCAN", "starting_structure": "a calculated one from the Alexandria database"}, "ground_state": {"method": "r²SCAN", "program": "our DFT code", "energy_above_hull_meV_per_atom": 44, "magnetic_order": "antiferromagnetic"}, "run_times": {"this_property": ["Our DFT code, r²SCAN single point with Bader charges (18 atoms, 300 k-points, spin-polarised): 2.6 min on 16 vCPUs (AMD EPYC)."]}}